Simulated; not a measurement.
{"formula": "Y3SeBr4Cl3", "space_group": "P3m1", "property": "relaxed structure and formation energy", "method": {"name": "r²SCAN+rVV10", "program": "dft", "known_error": "On layered crystals in our tests, it missed measured formation enthalpies by 0.08 eV per atom and volumes by 1.9% on average. Its competing phases and elements may have used any of our builds. Put on one zero, their energies agreed within 0.13 meV per atom in nine of ten, but about one magnetic run in fifty ended in another state."}, "notes": ["A learned potential took the relaxation's first steps, and DFT finished it. No distortion of lower symmetry was looked for, except any that an order of spins or orbitals brings, so the crystal may be unstable against one.", "The hull is built from a list of measured and predicted phases of these elements, in the same method. Most of those were relaxed by a learned potential and then loosely by DFT, which in a few left the potential's cell as it was.", "In our tests the cohesive energies of 22 transition metals missed by 0.4 eV per atom on average, and a compound carries its elements' errors in proportion.", "A label such as Br1 counts that element's sites, in the structure's order.", "Our list of phases has no other structure of this formula, so none was compared.", "The gap of a halide in r²SCAN+rVV10 is typically 25 to 35% too narrow, by our tests."], "structure": {"cell": {"a": 8.092, "c": 6.175}, "sites": [["Y", "3d", 0.1593, 0.8407, 0], ["Se", "1a", 0, 0, 0.2587], ["Br", "1b", "1/3", "2/3", 0.7343], ["Br", "3d", 0.4981, 0.5019, 0.2404], ["Cl", "3d", 0.8441, 0.1559, 0.7622]], "relaxed_in": "r²SCAN+rVV10", "before_relaxation": {"source": "a calculated one from the Open Quantum Materials Database", "space_group": "P3m1", "cell": {"a": 8.188, "c": 6.499}, "sites": [["Y", "3d", 0.1591, 0.8409, 0], ["Se", "1a", 0, 0, 0.2466], ["Br", "1b", "1/3", "2/3", 0.7436], ["Br", "3d", 0.496, 0.504, 0.2282], ["Cl", "3d", 0.8465, 0.1535, 0.772]]}}, "values": {"formation_energy_eV_per_atom": -2.306, "energy_above_hull_meV_per_atom": 45, "cohesive_energy_eV_per_atom": 4.63, "band_gap_eV": 3.54, "gap_is_direct": false, "least_direct_gap_eV": 3.56, "density_g_per_cm3": 3.66, "volume_Å3_per_atom": 31.83, "magnetic_order": "none", "dimensions_of_bonding": 2, "is_polar": true, "nearest_neighbours_Å": {"Y–Cl": 2.65, "Y–Se": 2.75, "Y–Br": 2.8}, "neighbours": {"Y": "2 Cl at 2.65 Å, 1 Se at 2.75 Å and 3 Br (2 at 2.80 and 1 at 2.94 Å) [YCl₂SeBr₃ octahedron, angles 85 to 94°]", "Se": "3 Y at 2.75 Å", "Br1": "3 Y at 2.94 Å", "Br2": "2 Y at 2.80 Å (98° apart)", "Cl": "2 Y at 2.65 Å (94° apart)"}, "shortest_distances_of_other_pairs_Å": {"Y–Y": 3.87}, "lowest_mixture_of_other_formulas": [{"formula": "YBr3", "space_group": "C2/m", "share_of_atoms": 0.364, "formation_energy_eV_per_atom": -2.13, "structure_is_from": "the Materials Project"}, {"formula": "YCl3", "space_group": "Cmcm", "share_of_atoms": 0.364, "formation_energy_eV_per_atom": -2.705, "structure_is_from": "our own calculations"}, {"formula": "YSeBr", "space_group": "Pmmn", "share_of_atoms": 0.273, "formation_energy_eV_per_atom": -2.173, "structure_is_from": "Alexandria"}], "energy_above_that_mixture_meV_per_atom": 45}, "notes_on_the_results": {"notes": ["Through its 1 Se, 3 Br and 2 Cl, Y shares edges with 4 Y.", "The strongest bonds, judged by their lengths, form layers, and the shortest contact between those is Se–Cl at 3.80 Å.", "The formation energy is relative to hcp Y (ferromagnetic in r²SCAN+rVV10, unlike the real metal; the moments lower that metal by about 40 meV per Y atom), trigonal Se, solid Br₂ and Cl₂ molecules.", "The YCl₃ in the mixture lies 29 meV per atom below a measured form, which is in space group C2/m (COD 1528118).", "No moments survive from a start with parallel spins.", "The band gap is indirect, from a point near k = (0.13, 0.07, 0) to Γ. At their nearest, the two edges' k-points lie 0.16 Å⁻¹ apart. The least direct gap lies at Γ. Here k is in the reciprocal axes of the conventional cell."]}, "run_times": {"relaxation_and_ground_state": ["The learned potential PET-MAD, first guess at the structure, which DFT may not use (11 atoms): 9 s on 4 vCPUs (Intel Xeon).", "r²SCAN+rVV10 single point (11 atoms, 36 k-points, spin-polarised): 27 s on 4 vCPUs (Intel Xeon).", "r²SCAN+rVV10 relaxation (11 atoms, 36 k-points, 8 steps): 41 s on 4 vCPUs (Intel Xeon).", "r²SCAN+rVV10 relaxation (11 atoms, 150 k-points, 2 steps): 14 s on 16 vCPUs (Intel Xeon).", "r²SCAN+rVV10 single point with band energies (11 atoms, 36 k-points, bands at 57 k-points): 16 s on 16 vCPUs (Intel Xeon).", "r²SCAN+rVV10 single point with band energies (11 atoms, 36 k-points, bands at 19 k-points): 10 s on 4 vCPUs (Intel Xeon).", "Together these used 14 vCPU-minutes."]}}